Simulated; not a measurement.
{"formula": "Ga2AlCrO6", "space_group": "R3", "property": "altermagnetism and spin splitting", "method": {"name": "r²SCAN+U (U = 1 eV on Cr)", "program": "dft", "known_error": "Its classing of a given order agreed with a second analysis for all 137 antiferromagnets in our tests, so it is as sure as the calculated order and structure."}, "notes": ["These values belong to the calculated collinear order, which may well not be the real one, and another order would have others.", "The remaining notes are on the crystal's structure and ground state.", "In our tests on oxides, the gap in r²SCAN with a U missed measured ones by 0.5 eV on average, and was about as often too wide as too narrow.", "r²SCAN+U can choose the wrong magnetic order, or give one to a crystal that really has none."], "structure": {"cell": {"a": 4.935, "c": 13.35}, "sites": [["Ga", "3a", 0, 0, 0], ["Ga", "3a", 0, 0, 0.4992], ["Al", "3a", 0, 0, 0.2069], ["Cr", "3a", 0, 0, 0.7055], ["O", "9b", 0.0292, 0.3488, 0.2741], ["O", "9b", 0.0373, 0.6712, 0.7772]], "relaxed_in": "r²SCAN+U (U = 1 eV on Cr)", "starting_structure": "a calculated one from the Alexandria database"}, "values": {"is_altermagnet": false, "largest_spin_moment_within_a_sphere_μB": 2.43}, "ground_state": {"method": "r²SCAN+U", "program": "dft", "energy_above_hull_meV_per_atom": 20, "magnetic_order": "antiferromagnetic"}, "notes_on_the_results": {"notes": ["In the calculated order, spins are opposed in 2/3 of the Cr–Cr pairs at 4.93 Å and in 1/3 at 5.28 Å. The real crystal's pattern can be another.", "It isn't an altermagnet, since a translation takes one spin's atoms to the other's, which makes the two spins' bands the same at every k-point. None of the orders that were searched is one."]}}